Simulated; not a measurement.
{"formula": "Y4C2SeS", "space_group": "P-6m2", "property": "electric field gradients and quadrupole couplings", "method": {"name": "r²SCAN", "program": "dft", "known_error": "In our tests on 74 crystals, 83 quadrupole couplings of various elements lay typically 10% from the measured ones, and within 25% four times in five, though small ones can be far off."}, "notes": ["The gradients are for atoms at rest. Vzz is the tensor's principal value of largest size. A coupling is the size of eQVzz/h, for the isotope's tabulated quadrupole moment Q (Stone, IAEA, INDC(NDS)-0833, 2021). A site's number counts its element's sites in the structure's order."], "caution": "The crystal's structure or ground state is in some doubt; see the notes after the results.", "structure": {"cell": {"a": 3.738, "c": 13.078}, "sites": [["Y", "2g", 0, 0, 0.3564], ["Y", "2h", "1/3", "2/3", 0.1523], ["C", "2i", "2/3", "1/3", 0.2542], ["Se", "1a", 0, 0, 0], ["S", "1d", "1/3", "2/3", 0.5]], "relaxed_in": "r²SCAN", "starting_structure": "a calculated one from the Open Quantum Materials Database"}, "values": {"sites": {"Y1": {"Vzz_1e21_V_per_m2": 0.53, "asymmetry": 0.0}, "Y2": {"Vzz_1e21_V_per_m2": 0.48, "asymmetry": 0.0}, "C": {"Vzz_1e21_V_per_m2": 0.37, "asymmetry": 0.0}, "Se": {"Vzz_1e21_V_per_m2": 5.64, "asymmetry": 0.0}, "S": {"Vzz_1e21_V_per_m2": 1.34, "asymmetry": 0.0, "Vzz_axis": "along c", "isotope": "33S", "quadrupole_coupling_size_MHz": 2.24, "highest_NQR_line_MHz": 1.12}}}, "ground_state": {"method": "r²SCAN", "program": "dft", "energy_above_hull_meV_per_atom": 22, "magnetic_order": "none"}, "notes_on_the_results": {"notes": ["By Löwdin's projections, S's p orbital along the axis of Vzz holds 1.59 electrons, and the two across it 1.62 each on average. These counts move charge from anions to cations, so they compare only between sites with like neighbours, and to about 0.03 electron. In our tests an imbalance of under 0.2 electron followed the gradient poorly.", "The remaining notes are on the crystal's structure and ground state.", "In r²SCAN, a gap as narrow as this crystal's is often half the real one, or less."]}, "run_times": {"this_property": ["r²SCAN single point with electric field gradients (8 atoms, 300 k-points): 8 s on 4 vCPUs (AMD EPYC).", "r²SCAN single point (8 atoms, 300 k-points): 9 s on 4 vCPUs (AMD EPYC).", "Together these used 68 vCPU-seconds."]}}